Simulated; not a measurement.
{"formula": "TaMnRuGa", "space_group": "F-43m", "property": "magnetocrystalline anisotropy and orbital moments", "method": {"name": "r²SCAN with spin–orbit coupling, in the projected form, by second variation, summed by tetrahedra", "program": "dft", "known_error": "On 20 ferromagnetic metals in our tests, given their measured structures and orders, it had the measured easy direction for 16 and the anisotropy constant within a factor of two for 10, but another order can reverse its sign. r²SCAN has no unique form for spins that can tilt. On 60 random magnets with small cells, in the DFT code but with smearing, older PAW data and coarser k-meshes, the spin–orbit part in its multicollinear form, which we trust less, differed from the projected form's by a median of 21%, and had the other sign for 6. In the projected form, second variation came within 10% of self-consistent runs for 56 of the 58 of those that had both."}, "notes": ["With so heavy an element, second variation can be a third off a self-consistent result.", "The anisotropy is for 0 K, and includes the dipolar energy. We haven't tested the orbital moments against measurements.", "The remaining notes are on the crystal's structure and ground state.", "r²SCAN can give a metal moments that are too large, or that the real one lacks, and can choose the wrong order."], "caution": "The crystal's structure or ground state is in some doubt; see the notes after the results.", "structure": {"cell": {"a": 6.16}, "sites": [["Ta", "4a", 0, 0, 0], ["Mn", "4c", 0.25, 0.25, 0.25], ["Ru", "4d", 0.75, 0.75, 0.75], ["Ga", "4b", 0.5, 0.5, 0.5]], "relaxed_in": "r²SCAN", "starting_structure": "a calculated one from the Open Quantum Materials Database"}, "values": {"anisotropy_constant_MJ_per_m3": -0.87, "anisotropy_energy_meV_per_magnetic_atom": -0.32, "easy_plane_at_right_angles_to": "c", "direction_is_clear_of_the_k_point_error": true, "orbital_moments_μB": {"spins along c": {"Mn": 0.013, "Ru": 0.006}, "spins along a": {"Mn": 0.012, "Ru": -0.004}}}, "ground_state": {"method": "r²SCAN", "program": "dft", "energy_above_hull_meV_per_atom": 110, "magnetic_order": "antiferromagnetic"}, "notes_on_the_results": {"notes": ["In the calculated order, spins are opposed in 2/3 of the Mn–Mn pairs at 4.36 Å and in none at 6.16 Å. The real crystal's pattern can be another.", "Spin–orbit coupling is added to the collinear state by second variation. In r²SCAN the spin moments within atomic spheres are Mn ±3.30, Ru ±0.08 μB.", "The spins lie in the plane at right angles to c. Along c they cost 0.318 meV per magnetic atom more, so K = −0.87 MJ/m³, to within about 0.07 from the k-points and how they are summed. The order has less symmetry than the crystal, and this is for the domain whose spins are reversed by the shortest step along [011] and kept by that along [110].", "In meV per magnetic atom, the energy along a less that along c is made of −0.334 from spin–orbit coupling in second variation with smearing, +0.046 from removing the smearing and −0.030 from the dipolar fields between the atoms (without a sample's shape). Half the change in each element's spin–orbit energy is Ta −0.368, Mn +0.141, Ru −0.193, Ga +0.096. That splits what two elements cause together equally between them, and would add up to the first part if second order were exact.", "Orbital moments are means over a site's atoms, projected on orthogonalised (Löwdin) atomic orbitals, in second variation, and positive where parallel to the atom's spin.", "The dipolar part is summed over the spin density of the run without spin–orbit coupling. It leaves out each atom's field on itself, taking an atom to be all the points that lie nearest to it. With touching spheres as the atoms, it would be −0.029 meV per magnetic atom, in place of −0.030.", "In its projected form, r²SCAN sees the spin density only along the direction that is being tested, so a tilt of the spins away from that direction has no exchange field.", "The finest k-mesh has 11,664 points. The directions' energies are summed on it by tetrahedra, which have no smearing but converge more slowly with the k-mesh. The density, the spin and orbital moments and the elements' shares have a Gaussian smearing of 0.1 eV. The PAW data and the cutoff, of 528 eV, are the defaults of the DFT code.", "The remaining notes are on the crystal's structure and ground state.", "In its magnetic order, a distortion strains the crystal by up to 2.0%, which is averaged out in the structure that is given."]}, "run_times": {"this_property": ["r²SCAN single point (8 atoms, 432 k-points, spin-polarised): 86 s on 4 vCPUs (Intel Xeon).", "NumPy and SciPy, dipolar sum over the spin density: 7 s on 4 vCPUs (Intel Xeon).", "r²SCAN single point with force-theorem magnetic anisotropy, continued from the converged state, 2 runs (8 atoms, 432 k-points, spin-polarised): 13 min (3,456-point k-mesh for the non-self-consistent bands) and 30 min (11,664-point k-mesh for the non-self-consistent bands) on 4 vCPUs (Intel Xeon).", "Together these used 3.0 vCPU-hours."]}}